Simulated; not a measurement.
{"formula": "MnSb2F8", "space_group": "C2/m", "property": "lattice thermal conductivity", "of": {"temperature_K": 300}, "method": {"name": "harmonic phonons by finite displacements in r²SCAN+U+rVV10", "program": "Our DFT code for the forces and phonopy 4.13 for the interpolation, with our own scripts for the force constants and sums", "known_error": "In our tests of r²SCAN, 11 of 136 crystals with a measured structure had an imaginary mode, and in 7 crystals whose lowest mode was at 20i to 73i cm⁻¹, VASP's lay within 9 cm⁻¹ of it."}, "notes": ["Its magnetic state has less symmetry than its space group, as has any distortion that comes with it, which can split modes, and where it makes two kinds of one named point, the softer is listed.", "Wavevectors q are in the reciprocal axes of the conventional cell.", "The values leave out spin–orbit coupling.", "The remaining notes are on the crystal's structure and ground state.", "In our tests on five chlorides and bromides, the gap in r²SCAN with a U was up to 1.5 eV too narrow. We have tested no fluoride, whose gap may be several eV too narrow.", "r²SCAN+U+rVV10 can choose the wrong magnetic order, or give one to a crystal that really has none."], "caution": "Some of these results are doubtful; see the notes after them.", "structure": {"cell": {"a": 9.373, "b": 7.026, "c": 5.111, "beta": 107.07}, "sites": [["Mn", "2a", 0, 0, 0], ["Sb", "4i", 0.3379, 0, 0.6839], ["F", "4i", 0.133, 0, 0.7199], ["F", "4i", 0.3907, 0, 0.0896], ["F", "8j", 0.1479, 0.2032, 0.2343]], "relaxed_in": "r²SCAN+U+rVV10 (U = 1.7 eV on Mn)", "starting_structure": "a calculated one from the Alexandria database"}, "values": {"conductivity_W_per_m_K": null}, "ground_state": {"method": "r²SCAN+U+rVV10", "program": "our DFT code", "energy_above_hull_meV_per_atom": 12, "magnetic_order": "antiferromagnetic"}, "notes_on_the_results": {"notes": ["No conductivity was calculated, since the Boltzmann equation needs every phonon to be real.", "There are imaginary modes at 1 of the 8 wavevectors that were calculated. The lowest calculated mode is 19i cm⁻¹ at q = (0, 0, 1/2). It has 100% of its kinetic energy on F. F moves furthest. So the crystal would probably distort at 0 K, unless zero-point motion prevents it. Heat can make such a structure stable, which harmonic phonons can't show."]}, "run_times": {"this_property": ["Our DFT code, r²SCAN+U+rVV10 single point, 163 runs (spin-polarised): from 8 s (22 atoms, 32 k-points) to 84 s (44 atoms, 16 k-points) on 16 vCPUs, summing to 66 min.", "Our DFT code, PBEsol+U single point (22 atoms, 32 k-points, spin-polarised): 16 s on 4 vCPUs (Intel Xeon).", "Our DFT code, PBEsol+U relaxation, 2 runs (22 atoms, spin-polarised): 19 s (32 k-points, 10 steps) and 20 s (144 k-points, 2 steps) on 16 vCPUs (Intel Xeon).", "Our DFT code, PBEsol+U single point with band energies, 3 runs (22 atoms, 144 k-points, spin-polarised): from 21 s (bands at 45 k-points) to 64 s (bands at 130 k-points) on 16 vCPUs (Intel Xeon), summing to 1.9 min.", "Our DFT code, PBEsol+U DFPT permittivity and Born charges with their ground state (22 atoms, 32 k-points, further k-points of its own for the field's response, spin-polarised): 38 s on 16 vCPUs (Intel Xeon).", "phonopy, phonon spectrum and thermal properties from given force constants (11 atoms): 5 s on 4 vCPUs (AMD EPYC).", "phonopy, phonon density of states from given force constants (11 atoms): 3 s on 4 vCPUs (AMD EPYC).", "Together these used 19 vCPU-hours."]}}